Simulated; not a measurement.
{"formula": "Ge4SeS3", "space_group": "P-1", "property": "a dopant's or impurity's charge states, levels and formation energy", "of": {"defect": "Rh on Ge's site", "site": ["Ge", "2i", 0.1141, 0.2519, 0.1172]}, "series": ["Guests on Ge's site in Ge4SeS3 (P-1)", "Rh on Ge's site in different crystals"], "results": {"r²SCAN+rVV10": {"method": {"name": "r²SCAN+rVV10 supercell at one k-point, searched from several starting structures in PBEsol, corrected for its size, and set against HSE06's band edges, with the energies of the states that are stable or nearly so from a larger supercell of 144 atoms at four k-points", "program": "VASP 6.6.1 for the supercells and the alignment of the band edges, and our DFT code for the host's permittivities, gap in HSE06 and competing phases, with our own scripts for the search, the relaxations and the size correction", "known_error": "As it's run here, against 33 measured levels of 4d and 5d metals on a site (21 in Si or Ge), this method was 0.18 eV off on average, or 14% of the gap (35% at worst), and mostly too high, where guessing mid-gap is 26% off. Any that it didn't find in the gap (5) count as at its edge. That passed our mark. The tests of the method as it's run here weren't blind: the calculation, and our rules for which values count, were refined after results on those cases had been seen, though nothing was fitted to them. Formation energies were checked only for 8 interstitial 3d metals in Si, and were 0.43 eV (16%) from measured ones on average, and mostly too low.", "formation_energies": "They are VASP's, all raised by 0.03 eV, which is our DFT code's difference from it on single points at a charge of −1, each with its own elements. That is because VASP's PAW files here are lighter."}, "values": {"host_band_gap_in_HSE06_eV": 1.62, "stable_charges": [1, 0, -1, -2, -3], "transition_levels": [{"charges": "+1/0", "below_conduction_band_eV": 1.21}, {"charges": "0/-1", "above_valence_band_eV": 0.75, "below_conduction_band_eV": 0.87}, {"charges": "-1/-2", "below_conduction_band_eV": 0.56}, {"charges": "-2/-3", "above_valence_band_eV": 1.22, "below_conduction_band_eV": 0.4}], "formation_energy_with_fermi_level_at_valence_band_top_eV": {"+1": 1.62, "0": 2.02, "-1": 2.78, "-2": 3.83, "-3": 5.05}, "formation_energy_with_fermi_level_in_mid_gap_eV": 1.97, "growth_for_these_energies": {"favours_the_defect": "most", "chemical_potentials_from_elements_at_0_K_eV": {"Rh": -1.61, "Ge": 0.0}, "in_equilibrium_with": ["the phases into which the crystal would decompose, in its place", "elemental Ge", "solid GeS₂ from the Materials Project", "solid Rh₂Ge₃S₃ from the Materials Project"]}, "unpaired_electrons": {"+1": 0, "0": 1, "-1": null, "-2": 1, "-3": 0}, "capture_of_a_carrier": {"check_of_the_relaxation_energy": {"method": "r²SCAN+rVV10 in VASP, on its own structures, corrected for each cell's size", "in_the_first_supercell_at_one_k_point_eV": 0.31, "in_144_atoms_with_four_k_points_eV": 0.39}, "charge_before": 0, "captures": "electron", "zero_phonon_line_eV": 0.87, "relaxation_energy_eV": 0.31, "mean_phonon_energy_meV": 21, "huang_rhys_factor": 14.7, "classical_barrier_to_nonradiative_capture_eV": 0.25, "emission_peak_if_radiative_eV": 0.56, "emission_width_at_300_K_eV": 0.31}}, "bader_charges": {"method": "Bader's partition of r²SCAN+rVV10's density in our DFT code, on VASP's structures and spins, in units of e. They are usually much smaller than formal charges.", "by_the_cell's_charge": {"+1": {"guest": 0.36, "atom_that_it_replaces": 0.81, "nearest_neighbours": [{"element": "Ge", "count": 2, "mean_charge": 0.89, "in_the_perfect_crystal": 0.83}, {"element": "Se", "count": 1, "mean_charge": -0.54, "in_the_perfect_crystal": -0.68}, {"element": "S", "count": 3, "mean_charge": -0.72, "in_the_perfect_crystal": -0.86}]}, "0": {"guest": 0.3, "atom_that_it_replaces": 0.81, "nearest_neighbours": [{"element": "Ge", "count": 2, "mean_charge": 0.84, "in_the_perfect_crystal": 0.83}, {"element": "Se", "count": 1, "mean_charge": -0.57, "in_the_perfect_crystal": -0.68}, {"element": "S", "count": 3, "mean_charge": -0.77, "in_the_perfect_crystal": -0.86}]}, "−1": {"guest": 0.11, "atom_that_it_replaces": 0.81, "nearest_neighbours": [{"element": "Ge", "count": 2, "mean_charge": 0.79, "in_the_perfect_crystal": 0.83}, {"element": "Se", "count": 1, "mean_charge": -0.59, "in_the_perfect_crystal": -0.68}, {"element": "S", "count": 3, "mean_charge": -0.8, "in_the_perfect_crystal": -0.86}]}, "−2": {"guest": -0.01, "atom_that_it_replaces": 0.81, "nearest_neighbours": [{"element": "Ge", "count": 2, "mean_charge": 0.73, "in_the_perfect_crystal": 0.83}, {"element": "Se", "count": 1, "mean_charge": -0.63, "in_the_perfect_crystal": -0.68}, {"element": "S", "count": 3, "mean_charge": -0.84, "in_the_perfect_crystal": -0.86}]}, "−3": {"guest": -0.13, "atom_that_it_replaces": 0.81, "nearest_neighbours": [{"element": "Ge", "count": 2, "mean_charge": 0.67, "in_the_perfect_crystal": 0.83}, {"element": "Se", "count": 1, "mean_charge": -0.65, "in_the_perfect_crystal": -0.68}, {"element": "S", "count": 3, "mean_charge": -0.86, "in_the_perfect_crystal": -0.86}]}}}, "second_code": {"method": "Our DFT code repeated the stable states in r²SCAN+rVV10 as single points on VASP's structures and spins, with its own PAW files and its own energies of the elements. It then searched each for a lower electronic state, with the spin free and the atoms held. The structures, the band edges, any change in a larger supercell and any hydrogen-like estimate are taken from the first calculation, so those aren't checked.", "levels_above_valence_band": {"(+1/0)": {"dft_eV": 0.4, "difference_as_percent_of_the_gap": -0.5}, "(0/−1)": {"VASP_eV": 0.75, "dft_eV": 0.78, "difference_as_percent_of_the_gap": 1.7}, "(−1/−2)": {"dft_eV": 1.07, "difference_as_percent_of_the_gap": 0.9}, "(−2/−3)": {"VASP_eV": 1.22, "dft_eV": 1.25, "difference_as_percent_of_the_gap": 1.7}}, "formation_energy_from_the_elements_in_mid_gap": {"VASP_eV": 0.33, "dft_eV": 0.36, "difference_as_percent": 10.4}, "search_by_charge": {"+1": "It found no state more than 0.05 eV lower.", "0": "It found no state more than 0.05 eV lower.", "−1": "It found no state more than 0.05 eV lower.", "−2": "It found no state more than 0.05 eV lower.", "−3": "It found no state more than 0.05 eV lower."}}, "g0w0": {"method": "Our DFT code ran G₀W₀ from r²SCAN, without spin–orbit coupling, on the host's own cell, with a k-mesh of 3×3×2, and on the defect's closed shells, with the supercell's 64 sites and one k-point. A closed shell's quasiparticle gives the level with the atoms held, and our own code corrects that for the cell's size, taking its charge as a point. VASP's energy of the relaxation that follows is added where an electron leaves, and subtracted where one arrives. A level that takes several electrons at once is the mean of its steps. These levels weren't converged in the cell's size or checked against measurements, and a d or f level can depend strongly on the functional from which G₀W₀ starts.", "host's_gap_eV": 1.77, "levels": {"(+1/0)": {"r²SCAN+rVV10's_level_as_percent_of_HSE06's_gap": 25, "G₀W₀'s_level_above_its_valence_band_eV": 0.53, "as_percent_of_its_gap": 30, "steps": [{"from_charge": 1, "to_charge": 0, "G₀W₀'s_level_with_the_atoms_held_eV": 0.7, "r²SCAN+rVV10's_relaxation_energy_eV": 0.17}]}, "(0/−1)": {"r²SCAN+rVV10's_level_as_percent_of_HSE06's_gap": 46, "G₀W₀'s_level_above_its_valence_band_eV": 0.86, "as_percent_of_its_gap": 49, "steps": [{"from_charge": -1, "to_charge": 0, "G₀W₀'s_level_with_the_atoms_held_eV": 0.59, "r²SCAN+rVV10's_relaxation_energy_eV": 0.3, "change_in_a_larger_supercell_eV": -0.03}]}, "(−1/−2)": {"r²SCAN+rVV10's_level_as_percent_of_HSE06's_gap": 65, "G₀W₀'s_level_above_its_valence_band_eV": 1.2, "as_percent_of_its_gap": 68, "steps": [{"from_charge": -1, "to_charge": -2, "G₀W₀'s_level_with_the_atoms_held_eV": 1.44, "r²SCAN+rVV10's_relaxation_energy_eV": 0.22, "change_in_a_larger_supercell_eV": -0.02}]}, "(−2/−3)": {"r²SCAN+rVV10's_level_as_percent_of_HSE06's_gap": 75, "G₀W₀'s_level_above_its_valence_band_eV": 1.35, "as_percent_of_its_gap": 76, "steps": [{"from_charge": -3, "to_charge": -2, "G₀W₀'s_level_with_the_atoms_held_eV": 1.21, "r²SCAN+rVV10's_relaxation_energy_eV": 0.21, "change_in_a_larger_supercell_eV": -0.06}]}}}}, "HSE06": {"method": {"name": "HSE06 supercell at one k-point, with the atoms relaxed from where r²SCAN+rVV10 left them after a search in PBEsol, and also from where the other hybrid did, and corrected for its size, with r²SCAN+rVV10's changes of energy in a larger supercell of 144 atoms at four k-points", "program": "Our DFT code, after the semilocal runs in VASP 6.6.1, with our own scripts for the search, the relaxations and the size correction", "known_error": "As it's run here, against 33 measured levels of 4d and 5d metals on a site (21 in Si or Ge), this method was 0.12 eV off on average, or 10% of the gap (32% at worst), and mostly too high, where guessing mid-gap is 26% off. Any that it didn't find in the gap (6) count as at its edge. That passed our mark. The tests of the method as it's run here weren't blind: the calculation, and our rules for which values count, were refined after results on those cases had been seen, though nothing was fitted to them."}, "values": {"host_band_gap_eV": 1.64, "stable_charges": [1, 0, -1, -2, -3], "transition_levels": [{"charges": "+1/0", "above_valence_band_eV": 0.38, "below_conduction_band_eV": 1.26}, {"charges": "0/-1", "above_valence_band_eV": 0.82, "below_conduction_band_eV": 0.82}, {"charges": "-1/-2", "above_valence_band_eV": 1.22, "below_conduction_band_eV": 0.42}, {"charges": "-2/-3", "above_valence_band_eV": 1.29, "below_conduction_band_eV": 0.35}]}}, "DD-RSH-CAM": {"method": {"name": "DD-RSH-CAM supercell at one k-point, with the atoms relaxed from where r²SCAN+rVV10 left them after a search in PBEsol, and corrected for its size, with r²SCAN+rVV10's changes of energy in a larger supercell of 144 atoms at four k-points", "program": "Our DFT code, after the semilocal runs in VASP 6.6.1, with our own scripts for the search, the relaxations and the size correction", "known_error": "As it's run here, against 31 measured levels of 4d and 5d metals on a site (21 in Si or Ge), this method was 0.17 eV off on average, or 13% of the gap (32% at worst), and mostly too high, where guessing mid-gap is 25% off. Any that it didn't find in the gap (6) count as at its edge. That passed our mark. It gave no value for 2 more. The tests of the method as it's run here weren't blind: the calculation, and our rules for which values count, were refined after results on those cases had been seen, though nothing was fitted to them."}, "values": {"host_band_gap_eV": 1.57, "stable_charges": [1, 0, -1, -3], "further_charges_may_be_stable": true, "transition_levels": [{"charges": "+1/0", "above_valence_band_eV": 0.29, "below_conduction_band_eV": 1.29}, {"charges": "0/-1", "above_valence_band_eV": 0.82, "below_conduction_band_eV": 0.75}, {"charges": "-1/-3", "above_valence_band_eV": 1.34, "below_conduction_band_eV": 0.23}], "capture_of_a_carrier": {"charge_before": -1, "captures": "hole", "zero_phonon_line_eV": 0.82, "relaxation_energy_eV": 0.35, "mean_phonon_energy_meV": 24, "huang_rhys_factor": 14.6, "classical_barrier_to_nonradiative_capture_eV": 0.16, "emission_peak_if_radiative_eV": 0.47, "emission_width_at_300_K_eV": 0.33}}}}, "formation_energy_from_the_elements_in_mid_gap": {"about": "The guest comes from its element at 0 K, and any atom that it replaces returns to its own, so no compound limits their chemical potentials. The Fermi level is in the middle of HSE06's gap, and each method has its own lowest charge there. The elements have r²SCAN's structures and magnetic orders in each method, but for weak moments and moves worth under 0.05 eV, and any change that r²SCAN found in a larger supercell is added in each. Unless it's noted otherwise, the r²SCAN and rev-vdW-DF2 values are VASP's, shifted by our DFT code's difference from it on single points in r²SCAN. The HSE06 value comes from the same code and supercells as its levels, with no dispersion forces. The rev-vdW-DF2 value comes from single points in VASP on r²SCAN's structures and spins, at each charge within 0.5 eV of the lowest in r²SCAN. HSE06's and rev-vdW-DF2's formation energies haven't been checked against measurements. The charge in mid-gap is −1 in r²SCAN+rVV10, 0 in HSE06, −1 in rev-vdW-DF2. HSE06's value rests on elemental Rh, and a hybrid is poorly suited to a metal with partly filled d bands.", "r²SCAN+rVV10": {"program": "VASP, shifted towards our DFT code", "charge": -1, "energy_eV": 0.36}, "HSE06": {"program": "our DFT code", "charge": 0, "energy_eV": -0.09, "by_charge_with_fermi_level_at_valence_band_top_eV": {"+1": -0.47, "0": -0.09, "−1": 0.73, "−2": 1.95, "−3": 3.24}}, "rev-vdW-DF2": {"program": "VASP, shifted towards our DFT code", "charge": -1, "energy_eV": 0.72}, "agreement": {"on_the_sign": "too near zero to tell", "spread_eV": 0.81, "spread_as_percent_of_the_mean_size": 208}}, "explaining_quantities": {"about": "These are for the first supercell, and the charges that came out stable, except those whose energy is only an estimate. Each functional relaxes from the last one's structure, and stops once it's predicted to gain under 8 meV more (16 in r²SCAN, after its first step), so distances may be a few hundredths of an Å off its own minimum, or still the last one's. One k-point can split bonds that should be equal, by as much as 6% for a soft centre in a narrow gap, and so a splitting of that size doesn't show a real distortion. A guest's move off its site may be false too. Orbitals are Kohn–Sham ones at the supercell's one k-point, which misses the band edges, and count from that functional's own valence-band top with no correction for the cell's charge, so they aren't transition levels. The nearest atoms needn't all be bonded.", "host_band_edges_on_r²SCAN+rVV10's_structure_with_the_mean_potentials_aligned": {"r²SCAN+rVV10": {"valence_band_top_eV": 0.0, "conduction_band_bottom_eV": 1.24}, "HSE06": {"valence_band_top_eV": -0.19, "conduction_band_bottom_eV": 1.43}}, "host_static_permittivity_in_r²SCAN_principal_values": [16.8, 17.2, 20.9], "r²SCAN+rVV10": {"moments_and_shares": "within VASP's atomic spheres", "nearest_atoms_of_the_replaced_atom_Å": {"S": [2.44, 2.44], "Se": [2.57]}, "by_charge": {"+1": {"nearest_atoms_Å": {"S": [2.38, 2.4, 2.42], "Se": [2.58], "Ge": [2.68, 2.72]}, "guest_off_its_site_Å": 0.87, "largest_move_of_a_host_atom_Å": 0.89, "the_cell's_moment_μB": 0, "highest_filled_orbital": {"eV": -0.25, "percent_on_the_guest": 3}, "lowest_empty_orbital": {"percent_on_the_guest": 43}}, "0": {"nearest_atoms_Å": {"S": [2.35, 2.46, 2.5], "Se": [2.56], "Ge": [2.7, 2.71]}, "guest_off_its_site_Å": 0.86, "largest_move_of_a_host_atom_Å": 0.89, "the_cell's_moment_μB": 1, "moment_on_the_guest_μB": 0.54, "highest_filled_orbital": {"eV": 0.13, "percent_on_the_guest": 36}, "lowest_empty_orbital": {"eV": 0.75, "percent_on_the_guest": 51}}, "-1": {"is_settled": false, "nearest_atoms_Å": {"S": [2.32, 2.52, 2.62], "Ge": [2.52, 2.58], "Se": [2.57]}, "guest_off_its_site_Å": 0.9, "largest_move_of_a_host_atom_Å": 0.91, "the_cell's_moment_μB": 0, "highest_filled_orbital": {"eV": 0.31, "percent_on_the_guest": 40}, "lowest_empty_orbital": {"eV": 0.81, "percent_on_the_guest": 36}}, "-2": {"nearest_atoms_Å": {"S": [2.32, 2.62, 2.65], "Ge": [2.43, 2.45], "Se": [2.63]}, "guest_off_its_site_Å": 0.96, "largest_move_of_a_host_atom_Å": 0.9, "the_cell's_moment_μB": 1, "moment_on_the_guest_μB": 0.31, "highest_filled_orbital": {"eV": 0.48, "percent_on_the_guest": 29}, "lowest_empty_orbital": {"eV": 0.82, "percent_on_the_guest": 34}}, "-3": {"nearest_atoms_Å": {"S": [2.3, 2.69, 2.69], "Ge": [2.37, 2.39], "Se": [2.68]}, "guest_off_its_site_Å": 1.02, "largest_move_of_a_host_atom_Å": 0.91, "the_cell's_moment_μB": 0, "highest_filled_orbital": {"eV": 0.59, "percent_on_the_guest": 31}, "lowest_empty_orbital": {"eV": 1.38, "percent_on_the_guest": 9}}}}, "HSE06": {"moments_and_shares": "Hirshfeld's and Voronoi's, in our DFT code", "nearest_atoms_of_the_replaced_atom_Å": {"S": [2.43, 2.44], "Se": [2.56]}, "by_charge": {"+1": {"nearest_atoms_Å": {"S": [2.37, 2.38, 2.38], "Se": [2.53], "Ge": [2.68, 2.72]}, "guest_off_its_site_Å": 0.87, "largest_move_of_a_host_atom_Å": 0.93, "the_cell's_moment_μB": 0, "highest_filled_orbital": {"eV": -0.25, "percent_on_the_guest": 1}, "lowest_empty_orbital": {"eV": 0.93, "percent_on_the_guest": 32}}, "0": {"nearest_atoms_Å": {"S": [2.36, 2.44, 2.48], "Se": [2.51], "Ge": [2.76, 2.77]}, "guest_off_its_site_Å": 0.85, "largest_move_of_a_host_atom_Å": 0.92, "the_cell's_moment_μB": 1, "moment_on_the_guest_μB": 0.59, "highest_filled_orbital": {"eV": 0.06, "percent_on_the_guest": 20}, "lowest_empty_orbital": {"eV": 1.34, "percent_on_the_guest": 27}}, "-1": {"nearest_atoms_Å": {"S": [2.34, 2.42, 2.71], "Ge": [2.5, 2.62], "Se": [2.54]}, "guest_off_its_site_Å": 0.93, "largest_move_of_a_host_atom_Å": 0.96, "the_cell's_moment_μB": 0, "highest_filled_orbital": {"eV": 0.23, "percent_on_the_guest": 22}, "lowest_empty_orbital": {"eV": 1.51, "percent_on_the_guest": 25}}, "-2": {"nearest_atoms_Å": {"S": [2.33, 2.6, 2.64], "Ge": [2.45, 2.47], "Se": [2.58]}, "guest_off_its_site_Å": 0.96, "largest_move_of_a_host_atom_Å": 0.95, "the_cell's_moment_μB": 1, "moment_on_the_guest_μB": 0.32, "highest_filled_orbital": {"eV": 0.55, "percent_on_the_guest": 17}, "lowest_empty_orbital": {"eV": 1.33, "percent_on_the_guest": 20}}, "-3": {"nearest_atoms_Å": {"S": [2.31, 2.68, 2.68], "Ge": [2.39, 2.4], "Se": [2.64]}, "guest_off_its_site_Å": 1.02, "largest_move_of_a_host_atom_Å": 0.95, "the_cell's_moment_μB": 0, "highest_filled_orbital": {"eV": 0.63, "percent_on_the_guest": 19}, "lowest_empty_orbital": {"eV": 1.79, "percent_on_the_guest": 3}}}}, "DD-RSH-CAM": {"moments_and_shares": "Hirshfeld's and Voronoi's, in our DFT code", "nearest_atoms_of_the_replaced_atom_Å": {"S": [2.44, 2.44], "Se": [2.57]}, "by_charge": {"+1": {"nearest_atoms_Å": {"S": [2.36, 2.38, 2.38], "Se": [2.53], "Ge": [2.7, 2.74]}, "guest_off_its_site_Å": 0.85, "largest_move_of_a_host_atom_Å": 0.92, "the_cell's_moment_μB": 0, "highest_filled_orbital": {"eV": -0.25, "percent_on_the_guest": 1}, "lowest_empty_orbital": {"eV": 1.01, "percent_on_the_guest": 31}}, "0": {"nearest_atoms_Å": {"S": [2.36, 2.45, 2.49], "Se": [2.51], "Ge": [2.8, 2.81]}, "guest_off_its_site_Å": 0.83, "largest_move_of_a_host_atom_Å": 0.91, "the_cell's_moment_μB": 1, "moment_on_the_guest_μB": 0.71, "highest_filled_orbital": {"eV": -0.06, "percent_on_the_guest": 10}, "lowest_empty_orbital": {"eV": 1.34, "percent_on_the_guest": 26}}, "-1": {"nearest_atoms_Å": {"S": [2.48, 2.56, 2.56], "Ge": [2.7, 2.73], "Se": [2.75]}, "guest_off_its_site_Å": 0.88, "largest_move_of_a_host_atom_Å": 0.72, "the_cell's_moment_μB": 2, "moment_on_the_guest_μB": 1.37, "highest_filled_orbital": {"eV": 0.22, "percent_on_the_guest": 18}, "lowest_empty_orbital": {"eV": 1.7, "percent_on_the_guest": 3}}, "-3": {"nearest_atoms_Å": {"S": [2.3, 2.68, 2.69], "Ge": [2.39, 2.4], "Se": [2.65]}, "guest_off_its_site_Å": 1.02, "largest_move_of_a_host_atom_Å": 0.95, "the_cell's_moment_μB": 0, "highest_filled_orbital": {"eV": 0.62, "percent_on_the_guest": 17}, "lowest_empty_orbital": {"eV": 1.75, "percent_on_the_guest": 2}}}}}, "structure": {"host": {"relaxed_in": "r²SCAN+rVV10", "relaxed_by": "our DFT code", "cell": {"a": 5.773, "b": 5.773, "c": 11.269, "alpha": 101.96, "beta": 101.63, "gamma": 101.46}, "sites": [["Ge", "2i", 0.1141, 0.2519, 0.1172], ["Ge", "2i", 0.2436, 0.6238, 0.6297], ["Ge", "2i", 0.2426, 0.8629, 0.371], ["Ge", "2i", 0.3783, 0.2491, 0.8775], ["Se", "2i", 0.299, 0.2985, 0.3499], ["S", "2i", 0.1939, 0.2135, 0.657], ["S", "2i", 0.2077, 0.6946, 0.1495], ["S", "2i", 0.2966, 0.8087, 0.8512]], "starting_structure": "an ordered model of a disordered alloy, made by putting other elements into a structure from the Materials Project or the Crystallography Open Database and relaxing it with the learned potential PET-OMat"}, "defect_in_r²SCAN+rVV10": {"supercell_vectors_Å": [[2.353, -11.303, 0.0], [-11.546, -0.059, -0.001], [-3.515, 2.827, -10.665]], "the_16_nearest_atoms_from_the_guest_by_charge_Å": {"+1": [["S", -1.1, 0.92, -1.9], ["S", -2.13, -0.6, 0.93], ["S", 0.11, 2.23, 0.92], ["Se", 0.71, -0.55, 2.42], ["Ge", 0.22, -2.24, -1.44], ["Ge", 2.24, 0.32, -1.5], ["Ge", 2.5, 2.61, 0.76], ["Ge", -2.03, -3.02, 0.76], ["S", 2.52, -1.99, -1.99], ["Ge", -1.14, 3.4, -1.58], ["Ge", -3.56, 0.47, -1.64], ["S", 1.46, -3.55, 1.05], ["S", 3.78, -0.69, 1.07], ["Ge", -2.38, -0.23, 3.38], ["Ge", -0.26, 2.45, 3.39], ["Ge", -3.21, 2.58, 0.86]], "0": [["S", -1.08, 0.88, -1.89], ["S", -2.17, -0.67, 0.95], ["S", 0.16, 2.3, 0.96], ["Se", 0.71, -0.56, 2.39], ["Ge", 0.24, -2.28, -1.42], ["Ge", 2.26, 0.28, -1.47], ["Ge", 2.51, 2.61, 0.75], ["Ge", -2.01, -3.04, 0.75], ["S", 2.56, -2.04, -2.01], ["Ge", -1.12, 3.37, -1.62], ["Ge", -3.53, 0.44, -1.67], ["S", 1.48, -3.57, 1.04], ["S", 3.8, -0.72, 1.05], ["Ge", -2.36, -0.3, 3.36], ["Ge", -3.15, 2.53, 0.85], ["Ge", -0.21, 2.45, 3.38]], "-1, not settled": [["S", -1.09, 0.86, -1.86], ["Ge", 0.21, -2.22, -1.17], ["S", -2.2, -0.73, 0.99], ["Se", 0.69, -0.54, 2.41], ["Ge", 2.19, 0.23, -1.33], ["S", 0.17, 2.39, 1.05], ["Ge", 2.5, 2.62, 0.79], ["Ge", -2.02, -3.08, 0.78], ["S", 2.59, -2.06, -1.93], ["Ge", -3.53, 0.41, -1.67], ["Ge", -1.17, 3.37, -1.67], ["S", 3.8, -0.72, 1.07], ["S", 1.48, -3.58, 1.07], ["Ge", -3.12, 2.48, 0.89], ["Ge", -2.35, -0.35, 3.39], ["S", 1.78, 0.83, -3.75]], "-2": [["S", -1.09, 0.87, -1.86], ["Ge", 0.19, -2.16, -1.1], ["Ge", 2.14, 0.27, -1.16], ["S", -2.26, -0.74, 1.1], ["Se", 0.71, -0.57, 2.47], ["S", 0.16, 2.39, 1.13], ["Ge", 2.5, 2.63, 0.85], ["S", 2.57, -2.05, -1.83], ["Ge", -2.06, -3.08, 0.83], ["Ge", -1.16, 3.37, -1.65], ["Ge", -3.55, 0.45, -1.68], ["S", 3.81, -0.73, 1.16], ["S", 1.49, -3.59, 1.14], ["Ge", -3.09, 2.46, 0.94], ["S", 1.81, 0.83, -3.69], ["Ge", -2.37, -0.37, 3.47]], "-3": [["S", -1.09, 0.85, -1.84], ["Ge", 0.15, -2.13, -1.03], ["Ge", 2.11, 0.35, -1.06], ["Se", 0.71, -0.59, 2.51], ["S", -2.28, -0.75, 1.2], ["S", 0.14, 2.39, 1.22], ["S", 2.54, -2.02, -1.75], ["Ge", 2.49, 2.64, 0.95], ["Ge", -2.08, -3.09, 0.89], ["Ge", -1.18, 3.35, -1.61], ["Ge", -3.56, 0.45, -1.67], ["Ge", -3.1, 2.42, 1.0], ["S", 3.81, -0.74, 1.25], ["S", 1.5, -3.62, 1.21], ["S", 1.8, 0.82, -3.68], ["Ge", -0.48, 0.42, -4.21]]}}}, "notes": {"on all the methods": ["Charges from +3 to −3 were calculated, in a supercell of 64 atoms whose images lie 11.5 Å apart. There, at one mean-value k-point, away from Γ, VASP relaxed 150 defect structures with PBEsol, and then, with r²SCAN+rVV10, the best at each charge that the defect held. A relaxation stops, often at its first step in the second functional, once it is predicted to gain under 4 meV more in the first or 8 meV in the second (16 after its first step), and that gain is counted. One that runs out of steps may have up to 50 meV left. The size correction (after Kumagai and Oba) uses a static permittivity of 17 to 21 by axis. Of the structures in PBEsol, 60 began from random distortions on the reported site, at charges of +1, 0, −1, −2 and −3. Where PBEsol left other forms near the best there, the lowest few were relaxed in r²SCAN+rVV10 too. That stage found no clearly lower state that is counted. Each of three sites of Ge had its own search through the charges. The numbers here are for the site Ge1, on which the defect costs least in r²SCAN+rVV10, to within 0.05 eV, at a charge of 0. Of the four sites that Ge has, only three were calculated.", "The levels on the other sites are only for information, and are from r²SCAN+rVV10's energies in the first supercell, counted from HSE06's valence-band top. So a lower state on another site may have been missed.", "Only the nearest neighbours are listed, so longer bonds may be left out.", "An element's sites are numbered in the order in which the structure lists them.", "Every value leaves out spin–orbit coupling, which in r²SCAN+rVV10 hardly changes the host's gap.", "The host was relaxed with its symmetry kept. On a coarser k-mesh that both codes took, VASP's gap with the supercell's PAW files differs from our DFT code's in HSE06 by +0.005 eV (+0.3%), and in DD-RSH-CAM by +0.045 eV (+2.9%). The conduction-band bottom is set by our DFT code's gap, so depths below it from VASP's cells would change by as much against VASP's own.", "DD-RSH-CAM's share of exact exchange comes from the electronic permittivity in r²SCAN, and wasn't made self-consistent. Fitted to the screening in the random-phase approximation on r²SCAN's bands, its inverse range is 1.26 Å⁻¹.", "The search can still miss a lower structure. In 91 settled defects of a random sample, twelve further random starting structures at each charge that they held lowered the least energy at some Fermi level by over 0.1 eV in 11, in r²SCAN's first supercell. The median of those falls was 0.4 eV (17% of the gap), and the largest 1.9 eV. Counting unstable charges too, 27 of 424 states fell by over 0.1 eV. This record's values include no such further random structures.", "To scale any error here, 0.1 eV is 6.2% of this crystal's gap in HSE06. The tests and other runs of ours that the methods' notes cite mostly used earlier builds of the programs."], "on r²SCAN+rVV10": ["Aligned by the mean electrostatic potential, HSE06's valence-band top lies 0.19 eV below r²SCAN+rVV10's, and its conduction-band bottom 0.19 eV above r²SCAN+rVV10's, whose gap is 1.24 eV with the supercell's settings. Unless it is said below, a deep level stays put while those edges move, so its depth changes by that edge's shift.", "With r²SCAN+rVV10, VASP also relaxed the states that are stable or nearly so in a larger supercell, of 144 atoms whose images lie 15.3 Å apart, and corrected them likewise. That changed their energies by −0.01 eV at +1, −0.01 eV at 0, −0.03 eV at −1, −0.06 eV at −2 and −0.12 eV at −3. In that cell they and the perfect crystal were last relaxed with four k-points in place of one, which by itself changed their energies by up to 0.06 eV. The results include those changes, while the structures and the relaxation that follows a capture are the first cell's. Any other charge takes the change of the nearest one that was repeated. Counting from the valence-band top, the first cell alone gave (+1/0) at 0.40 eV; (0/−1) at 0.78 eV; (−1/−2) at 1.08 eV; (−2/−3) at 1.28 eV.", "At a charge of +1, it has 3 S at 2.38 to 2.42 Å, 1 Se at 2.58 Å and 2 Ge at 2.68 to 2.72 Å, where Ge had 2 S at 2.44 Å and 1 Se at 2.56 Å, and lies 0.9 Å off the site, and one Se atom has moved 0.9 Å towards the defect's site. At a charge of 0, with one unpaired electron and 61% of the atoms' spin on one Rh, it has 3 S at 2.35 to 2.50 Å, 1 Se at 2.56 Å and 2 Ge at 2.70 Å, where Ge had 2 S at 2.44 Å and 1 Se at 2.56 Å, and lies 0.9 Å off the site, and one Se atom has moved 0.9 Å towards the defect's site. At a charge of −1, it has 3 S at 2.32 to 2.62 Å, 2 Ge at 2.52 to 2.58 Å and 1 Se at 2.57 Å, where Ge had 2 S at 2.44 Å and 1 Se at 2.56 Å, and lies 0.9 Å off the site, and one Se atom has moved 0.9 Å towards the defect's site. At a charge of −2, with one unpaired electron and 40% of the atoms' spin on one Rh, it has 3 S at 2.32 to 2.65 Å, 2 Ge at 2.44 Å and 1 Se at 2.63 Å, where Ge had 2 S at 2.44 Å and 1 Se at 2.56 Å, and lies 1.0 Å off the site, and one Se atom has moved 0.9 Å towards the defect's site. At a charge of −3, it has 3 S at 2.30 to 2.69 Å, 2 Ge at 2.38 Å and 1 Se at 2.68 Å, where Ge had 2 S at 2.44 Å and 1 Se at 2.56 Å, and lies 1.0 Å off the site, and one Se atom has moved 0.9 Å towards the defect's site.", "These energies put the crystal 27 meV per atom above its competing phases of other formulas, which is within the functional's error, so it is taken as level with them, which narrows the chemical potentials' range or fixes them.", "At a charge of 0 the defect can capture an electron from the conduction-band bottom, which frees 0.87 eV. The atoms then move, by 3.9 amu^½ Å in mass-weighted distance, and give 0.31 eV to phonons, so the emission peaks at 0.56 eV. Of that relaxation, 0.07 eV is the correction for the cell's size, mostly for the ions' polarisation beyond it. The motion and its forces are only those within the cell. By the forces that set off that motion, the phonons' mean energy is 21 meV, and so the Huang–Rhys factor is 15. That makes the band 0.19 eV wide at half its height in the cold, and 0.31 eV at 300 K. The two states' parabolas cross 0.25 eV up, which is the classical barrier to capture without light. Any error in HSE06's gap passes into these energies. Stiff modes rule the phonons' mean energy, so the Huang–Rhys factor is a lower bound. This isn't the light of a transition within Rh's own d or f shells, which wasn't calculated. In our tests of an earlier version of this method in GaN, emission peaks were 0.15 to 0.9 eV too low, or 4 to 26% of its gap.", "Where Rh has a partly filled d or f shell, its levels are less sure, since r²SCAN misplaces such a shell. The spin isn't settled, since in the first supercell, with two unpaired electrons the charge of −1 lies only about 0.13 eV higher than with none. No sure result came of the search for a distortion that traps a hole at a charge of −1, so a lower state at a charge of 0 may have been missed.", "These further numbers aren't settled. At a charge of 0 the search for a trapped hole found one that is bound by 0.71 eV, but its level reached the gap's other edge, where this method can't follow it. The distortion that traps the hole costs 0.18 eV, so that its light would peak at 0.72 eV.", "The charge −2 is stable by only 0.08 eV, which is within this method's error, so it may not be stable at all.", "The chemical potentials rest on energies at 0 K in r²SCAN+rVV10, by our DFT code, of the elements, the host and any competing phases, each relaxed within its symmetry and searched for lower magnetic states in small cells. Those phases were picked from lists of known and predicted crystals by earlier calculations and learned potentials' estimates, so one may have been missed. Unmeasured cells that seem to be only the host with a little of the guest weren't counted."], "on HSE06": ["Our DFT code then relaxed the perfect cell and seven of the defect's structures in HSE06, on the same lattice but without dispersion forces. The perfect cell's atoms moved by up to 0.02 Å, which gained 0.02 eV, and the defect's structures were given the same moves beforehand. The valence-band top and the gap of 1.64 eV are HSE06's by our DFT code for the crystal's own cell, whose atoms were relaxed likewise, but on a k-mesh and with its symmetry kept. That widened the gap by 0.02 eV.", "At each structure's end our DFT code searched for a lower electronic state, with the net spin free. The atoms were held in that search, so it can miss a state that is lower only once they have moved. For the states that count it found none more than 0.03 eV lower.", "At a charge of −1 the defect was also relaxed from the structure and spin that it has in DD-RSH-CAM, which gave no clearly lower state that it holds tightly.", "With r²SCAN+rVV10, VASP also relaxed the states that are stable or nearly so in a larger supercell, of 144 atoms whose images lie 15.3 Å apart, and corrected them likewise. That changed their energies by −0.01 eV at +1, −0.01 eV at 0, −0.03 eV at −1, −0.06 eV at −2 and −0.12 eV at −3. In that cell they and the perfect crystal were last relaxed with four k-points in place of one, which by itself changed their energies by up to 0.06 eV. HSE06 wasn't run in that cell, and its energies at those charges are given the same changes. Any other charge takes the change of the nearest one that was repeated.", "At a charge of +1, it has 3 S at 2.37 Å, 1 Se at 2.53 Å and 2 Ge at 2.68 to 2.72 Å, where Ge had 2 S at 2.43 Å and 1 Se at 2.55 Å, and lies 0.9 Å off the site, and one Se atom has moved 0.9 Å towards the defect's site. At a charge of 0, with one unpaired electron and 57% of the atoms' spin on one Rh, it has 3 S at 2.36 to 2.48 Å, 1 Se at 2.51 Å and 2 Ge at 2.77 Å, where Ge had 2 S at 2.43 Å and 1 Se at 2.55 Å, and lies 0.8 Å off the site, and one Se atom has moved 0.9 Å towards the defect's site. At a charge of −1, it has 3 S at 2.34 to 2.71 Å, 2 Ge at 2.50 to 2.62 Å and 1 Se at 2.54 Å, where Ge had 2 S at 2.43 Å and 1 Se at 2.55 Å, and lies 0.9 Å off the site, and one Se atom has moved 1.0 Å towards the defect's site. At a charge of −2, with one unpaired electron and 48% of the atoms' spin on one Rh and one Ge, it has 3 S at 2.33 to 2.64 Å, 2 Ge at 2.46 Å and 1 Se at 2.58 Å, where Ge had 2 S at 2.43 Å and 1 Se at 2.55 Å, and lies 1.0 Å off the site, and one Se atom has moved 0.9 Å towards the defect's site. At a charge of −3, it has 3 S at 2.31 to 2.68 Å, 2 Ge at 2.40 Å and 1 Se at 2.64 Å, where Ge had 2 S at 2.43 Å and 1 Se at 2.55 Å, and lies 1.0 Å off the site, and one Se atom has moved 0.9 Å towards the defect's site.", "The defect's own relaxation in HSE06 gained 0.03 eV at +1, 0.03 eV at 0, 0.12 eV at −1, 0.03 eV at −2 and 0.02 eV at −3.", "At a charge of −1 the defect can capture a hole from the valence-band top, which frees 0.82 eV. The atoms then move, by 5.6 amu^½ Å in mass-weighted distance, and give 0.42 eV to phonons, so the emission peaks at 0.40 eV. Of that relaxation, 0.06 eV is the correction for the cell's size, mostly for the ions' polarisation beyond it. The motion and its forces are only those within the cell. By the forces that set off that motion, the phonons' mean energy is 18 meV, and so the Huang–Rhys factor is 23. That makes the band 0.21 eV wide at half its height in the cold, and 0.35 eV at 300 K. The two states' parabolas cross 0.10 eV up, which is the classical barrier to capture without light. Any error in HSE06's gap passes into these energies. Stiff modes rule the phonons' mean energy, so the Huang–Rhys factor is a lower bound. This isn't the light of a transition within Rh's own d or f shells, which wasn't calculated. This hybrid's light, as it's calculated here, wasn't checked against measurement.", "Where Rh has a partly filled d or f shell, its levels are less sure, since its starting structures and spins come from semilocal functionals, and a hybrid too can misplace such a shell. No sure result came of the search for a distortion that traps a hole at a charge of −1, so a lower state at a charge of 0 may have been missed.", "The charge −2 is stable by only 0.04 eV, which is within this method's error, so it may not be stable at all."], "on DD-RSH-CAM": ["Our DFT code then relaxed the perfect cell and six of the defect's structures in DD-RSH-CAM, on the same lattice but without dispersion forces. The perfect cell's atoms moved by up to 0.01 Å, which gained 0.01 eV, and the defect's structures were given the same moves beforehand. The valence-band top and the gap of 1.57 eV are DD-RSH-CAM's by our DFT code for the crystal's own cell, whose atoms were relaxed likewise, but on a k-mesh and with its symmetry kept. That widened the gap by 0.01 eV. DD-RSH-CAM's share of exact exchange falls from 100% at short range to 9% at long range, which is the inverse of the crystal's electronic permittivity, and is half way between at 0.4 Å.", "At each structure's end our DFT code searched for a lower electronic state, with the net spin free. The atoms were held in that search, so it can miss a state that is lower only once they have moved. For the states that count it found none more than 0.03 eV lower.", "With r²SCAN+rVV10, VASP also relaxed the states that are stable or nearly so in a larger supercell, of 144 atoms whose images lie 15.3 Å apart, and corrected them likewise. That changed their energies by −0.01 eV at +1, −0.01 eV at 0, −0.03 eV at −1, −0.06 eV at −2 and −0.12 eV at −3. In that cell they and the perfect crystal were last relaxed with four k-points in place of one, which by itself changed their energies by up to 0.06 eV. DD-RSH-CAM wasn't run in that cell, and its energies at those charges are given the same changes. Any other charge takes the change of the nearest one that was repeated.", "It takes more than one electron at once, but there the charge −2 lies 0.00 eV higher, so near that a negative U isn't shown.", "That puts (+1/0) 1.21 eV, (0/−1) 0.87 eV, (−1/−2) 0.56 eV and (−2/−3) 0.40 eV below HSE06's conduction-band bottom.", "At a charge of +1, it has 3 S at 2.37 Å, 1 Se at 2.53 Å and 2 Ge at 2.70 to 2.74 Å, where Ge had 2 S at 2.43 Å and 1 Se at 2.56 Å, and lies 0.9 Å off the site, and one Se atom has moved 0.9 Å towards the defect's site. At a charge of 0, with one unpaired electron and 66% of the atoms' spin on one Rh, it has 3 S at 2.36 to 2.49 Å, 1 Se at 2.51 Å and 2 Ge at 2.81 Å, where Ge had 2 S at 2.43 Å and 1 Se at 2.56 Å, and lies 0.8 Å off the site, and one Se atom has moved 0.9 Å towards the defect's site. At a charge of −1, with two unpaired electrons and 69% of the atoms' spin on one Rh, it has 3 S at 2.48 to 2.56 Å, 2 Ge at 2.70 to 2.73 Å and 1 Se at 2.75 Å, where Ge had 2 S at 2.43 Å and 1 Se at 2.56 Å, and lies 0.9 Å off the site, and one Se atom has moved 0.7 Å towards the defect's site. At a charge of −3, it has 3 S at 2.30 to 2.69 Å, 2 Ge at 2.40 Å and 1 Se at 2.65 Å, where Ge had 2 S at 2.43 Å and 1 Se at 2.56 Å, and lies 1.0 Å off the site, and one Se atom has moved 1.0 Å towards the defect's site.", "The defect's own relaxation in DD-RSH-CAM gained 0.03 eV at +1, 0.05 eV at 0, 0.19 eV at −1, 0.03 eV at −2 and 0.02 eV at −3.", "At a charge of −1 the defect can capture a hole from the valence-band top, which frees 0.82 eV. The atoms then move, by 3.5 amu^½ Å in mass-weighted distance, and give 0.35 eV to phonons, so the emission peaks at 0.47 eV. Of that relaxation, 0.06 eV is the correction for the cell's size, mostly for the ions' polarisation beyond it. The motion and its forces are only those within the cell. By the forces that set off that motion, the phonons' mean energy is 24 meV, and so the Huang–Rhys factor is 15. That makes the band 0.21 eV wide at half its height in the cold, and 0.33 eV at 300 K. The two states' parabolas cross 0.16 eV up, which is the classical barrier to capture without light. Any error in DD-RSH-CAM's gap passes into these energies. Stiff modes rule the phonons' mean energy, so the Huang–Rhys factor is a lower bound. This isn't the light of a transition within Rh's own d or f shells, which wasn't calculated. This hybrid's light, as it's calculated here, wasn't checked against measurement. This capture's relaxation rests on one k-point in the first supercell, and has no usable check on more. ", "Where Rh has a partly filled d or f shell, its levels are less sure, since its starting structures and spins come from semilocal functionals, and a hybrid too can misplace such a shell. That near the conduction-band bottom, and at so high a charge, (−1/−3) may not lie in the gap at all, given the error of the correction for the cell's size. No sure result came of the search for a distortion that traps a hole at a charge of −1, so a lower state at a charge of 0 may have been missed."]}, "run_times": ["HSE06 single point, with a search for lower states, in our DFT code, 2 runs (64 atoms): 770 to 1,104 s each on 8 vCPUs (Intel Xeon).", "HSE06 relaxation, with a search for lower states, in our DFT code, 9 runs (64 atoms): 331 to 1,745 s each on 8 vCPUs (AMD EPYC, Intel Xeon).", "HSE06 band edges of the host in our DFT code, 2 runs (16 atoms): 30 to 55 s each on 16 vCPUs (AMD EPYC).", "HSE06 relaxation of the host's own cell in our DFT code (16 atoms): 64 s on 8 vCPUs (Intel Xeon).", "DD-RSH-CAM single point, with a search for lower states, in our DFT code, 2 runs (64 atoms): 737 to 1,523 s each on 8 vCPUs (Intel Xeon).", "DD-RSH-CAM relaxation, with a search for lower states, in our DFT code, 7 runs (64 atoms): 250 to 3,429 s each on 8 vCPUs (AMD EPYC, Intel Xeon).", "DD-RSH-CAM band edges of the host in our DFT code, 2 runs (16 atoms): 67 to 84 s each on 16 vCPUs (Intel Xeon).", "DD-RSH-CAM relaxation of the host's own cell in our DFT code (16 atoms): 215 s on 8 vCPUs (Intel Xeon).", "HSE06 single point of a reference in our DFT code, 2 runs (1 to 2 atoms): 16 to 18 s each on 8 vCPUs (AMD EPYC).", "r²SCAN+rVV10 single point, with a search for lower states, in our DFT code, 6 runs (64 atoms): 96 to 230 s each on 8 vCPUs (AMD EPYC, Intel Xeon).", "r²SCAN+rVV10 single point of a reference in our DFT code, 2 runs (1 to 2 atoms): 3 s each on 8 vCPUs (AMD EPYC).", "G₀W₀ of the host in our DFT code (16 atoms): 107 s on 16 vCPUs (Intel Xeon).", "G₀W₀ of a doped supercell in our DFT code, 3 runs (64 atoms): 80 to 89 s each on 16 vCPUs (AMD EPYC)."]}